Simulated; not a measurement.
{"formula": "Cu2Au6Zn", "space_group": "C2/m", "property": "orbital make-up of the electronic states", "method": {"name": "r²SCAN, with Löwdin's projections of the states", "program": "our DFT code", "known_error": "In our tests on 61 crystals, our DFT code and VASP agreed within 0.05 eV on a centre and 1 point on a share nine times in ten, but another choice of orbitals often changes a share by 10 to 60% of itself, and typically moves a centre by 0.1 eV, or by 0.3 for an early metal's d and 0.7 for a metal's p."}, "notes": ["Our DFT code projects the states on free atoms' orbitals, made orthogonal by Löwdin's method, and our own script averages over energy, so counts and shares are approximate.", "A shell's centre is the mean energy of the middle 80% of its filled states, over all its element's atoms, and its marks are the means around their 10% and 90% points. Its count includes its share of the bonds, so a formally empty shell has one too.", "In our tests against measurement (in arXiv:1505.05245 and arXiv:2007.11150), r²SCAN put the d states of Zn and Cd 1.6 to 3.2 eV too high.", "Energies are from the Fermi level, and states are counted down to −12 eV, or −17 for Zn 3d. A shell may have gaps between its marks, so its centre is a mean and needn't be a level. Weight in a distant band can pull a mark far out, and the centre too.", "Densities of states are of both spins, and are converged to about 5%, except beside narrow peaks and in dips. Those at the Fermi level are averaged over about 0.1 eV, so beside a steep edge they take in its tail.", "These states are calculated without spin–orbit coupling, which would split Au 5d."], "caution": "Some of these results are doubtful; see the notes after them.", "values": {"filled_shells": {"Cu 3d": {"electrons_per_atom": 9.8, "centre_eV": -2.44, "lower_mark_eV": -4.2, "upper_mark_eV": -1.8}, "Au 5d": {"electrons_per_atom": 9.8, "centre_eV": -4.69, "lower_mark_eV": -6.6, "upper_mark_eV": -2.5}, "Zn 3d": {"electrons_per_atom": 10.0, "centre_eV": -7.76, "lower_mark_eV": -8.0, "upper_mark_eV": -6.5}}, "states_at_the_fermi_level_per_eV_per_atom": 0.24, "mean_states_per_eV_per_atom_in_ranges_from_the_fermi_level": {"−1.5 to 0 eV": 0.31, "−0.3 to 0 eV": 0.26, "0 to 0.3 eV": 0.25, "0 to 1.5 eV": 0.25}, "shares_at_the_fermi_level_percent": {"Au 5d": 19, "Cu 3d": 9, "the rest": 72}, "states_at_the_fermi_level_per_eV_per_atom_of_its_element": {"Cu 3d": 0.1, "Au 5d": 0.069, "Zn 3d": 0.005}}, "structure": {"cell": {"a": 8.674, "b": 4.048, "c": 8.387, "beta": 104.08}, "sites": [["Cu", "4i", 0.3231, 0, 0.7709], ["Au", "4i", 0.0032, 0, 0.314], ["Au", "4i", 0.3346, 0, 0.4428], ["Au", "4i", 0.3397, 0, 0.0976], ["Zn", "2a", 0, 0, 0]], "relaxed_in": "r²SCAN", "starting_structure": "a calculated one from the Alexandria database"}, "ground_state": {"method": "r²SCAN", "program": "our DFT code", "energy_above_hull_meV_per_atom": 13, "magnetic_order": "none"}, "notes_on_the_results": {"notes": ["Within 1.5 eV of the Fermi level the density of states, per eV and atom and averaged over about 0.1 eV, is highest (0.35) at −1.35 eV. Within 1.5 eV of the Fermi level it is lowest (0.24) at +0.20 eV.", "The rest of the states lies in shells that aren't named, such as most elements' outer s, or in no orbital, as between the atoms. At the Fermi level it is so large that the named shells are a poor description. Most metals' empty p shells aren't projected on, so their neighbours' counts and shares take in part of that weight.", "The remaining notes are on the crystal's structure and ground state.", "The crystal lies 13 meV per atom above another structure of this formula, one built by analogy with a form of Pd₆Cu₂Zn, in space group Fmmm."]}, "run_times": {"this_property": ["Our DFT code, r²SCAN single point with density of states (9 atoms, 500 k-points, 2,592-point k-mesh for the density of states): 79 s on 16 vCPUs (Intel Xeon)."]}}